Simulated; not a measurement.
{"formula": "RhPtZnIn", "space_group": "F-43m", "property": "optical response and colour of a metal", "method": {"name": "r²SCAN", "program": "dft", "known_error": "In our tests on 21 metals, its reflectance near 633 nm missed the measured one by 4 percentage points in the median, but by 19 to 28 in copper, TiN and AuAl₂, and in an earlier test by 38 in VN."}, "notes": ["The spectrum is that of independent particles, without local fields or spin–orbit coupling. The free electrons' damping isn't calculated, but taken as 0.1 eV. The transitions between bands are smeared by 0.1 eV, and their lifetimes, which would smooth peaks and dips, are left out.", "A reflectance is a flat surface's at normal incidence, and the colour is that of its mirror reflection in daylight. They and ε are means over polarisations. The film is free-standing and has that mean ε, and the sunlight is AM1.5G. The sphere is far smaller than the wavelength, and a value for a range is a mean over photon energy. The dip is the lowest clear local minimum from 390 to 750 nm, and its place is only rough.", "These are the figures of the magnetic order that is given, and can change much with that order. The plasma energy and colour can be far off if the moments are false.", "The lowest plasmon is taken as the first energy at which ε₁ rises through zero with an ε₂ under 2, or under 5 if that zero is sharp. The strongest peak of energy loss can lie far higher. Over 8 eV ε₁ often grazes zero, so the plasmon can be many eV wide, and another zero could have counted. Its energy hasn't been tested against measurement."], "caution": "The crystal's structure or ground state is in some doubt; see the notes after the results.", "structure": {"cell": {"a": 6.271}, "sites": [["Rh", "4a", 0, 0, 0], ["Pt", "4b", 0.5, 0.5, 0.5], ["Zn", "4c", 0.25, 0.25, 0.25], ["In", "4d", 0.75, 0.75, 0.75]], "relaxed_in": "r²SCAN", "starting_structure": "a calculated one from the Alexandria database"}, "values": {"unscreened_plasma_energy_of_free_electrons_eV": 5.77, "lowest_plasmon_eV": 13.64, "interband_onset_eV": null, "reflectance_percent": {"450 nm": 41, "550 nm": 48, "633 nm": 52, "650 nm": 52}, "permittivity_at_633_nm": {"ε1": -2.3, "ε2": 15}, "dip_in_reflectance": {"wavelength_nm": 480, "reflectance_percent": 36}, "interband_ε2": {"0.5 eV": 29, "0.75 eV": 23, "1 eV": 19, "1.25 eV": 17, "1.5 eV": 15, "2 eV": 14, "3 eV": 13, "5 eV": 6.8}, "plasmonic_quality_−ε1/ε2_at_633_nm": 0.16, "colour_CIELAB": {"L*": 74, "a*": 4, "b*": 8, "C*": 9}, "sunlight_absorbed_by_an_opaque_piece_percent": 42, "daylight_through_a_10_nm_film_percent": 36, "absorption_of_a_small_sphere_in_water_um2_per_um3": {"400 to 700 nm": 19, "700 to 1350 nm": 7.6}, "mean_interband_ε2_from_800_to_2500_nm": 20}, "ground_state": {"method": "r²SCAN", "program": "dft", "energy_above_hull_meV_per_atom": 66, "magnetic_order": "ferromagnetic", "kind_of_order_is_decided_in_this_method": false}, "notes_on_the_results": {"notes": ["The mean ε₁ first rises through zero at 2.42 eV, but with an ε₂ of 9.2 that is too damped to count as a plasmon. The lowest zero that is sharp, or has little loss, is the plasmon at 13.64 eV.", "Up to 8 eV, the mean ε₂ of the transitions between bands has local peaks of 14 at 2.9 eV, 9.5 at 5.4 eV and 8.2 at 6.5 eV. It is already over 1 at 0.3 eV, the lowest energy that is looked at, so no onset is given. A clear window, in which it stays under 1 just above the plasmon, is looked for only where the plasmon lies under 5 eV.", "Between 0.5 and 5 eV, a small sphere of it in water absorbs with its most prominent peak at 4.32 eV, where its cross-section for each volume is 52 μm² per μm³ and ε is 0.33 + 6.7i. The sphere's plasmon needs ε₁ near −3.5 and a small ε₂.", "The remaining notes are on the crystal's structure and ground state.", "The magnetic order is undecided, since the lowest states are too close to rank with confidence. DFT often gives a metal weak moments that the real one lacks, so this one's may not be real."]}, "run_times": {"this_property": ["r²SCAN single point with independent-particle optics (4 atoms, 15×15×15 k-mesh, 62 bands, k·p interpolation between the k-points, spin-polarised): 93 s on 4 vCPUs (Intel Xeon)."]}}